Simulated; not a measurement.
{"formula": "SrAg2F4", "space_group": "Cmmm", "property": "band gap", "method": {"name": "HSE06, without phonons or spin–orbit coupling, but for the values that name the coupling", "program": "dft", "known_error": "In our tests on 80 compounds of Cu or Ag, HSE06 missed the measured gap by 0.35 eV on average, and was usually too narrow."}, "notes": ["The change that spin–orbit coupling makes to the gap is from HSE06 made self-consistent with it.", "Coordinates of k are in the reciprocal axes of the conventional cell."], "values": {"band_gap_eV": 2.93, "gap_type": "direct", "valence_top_at": "Γ", "conduction_bottom_at": "Γ", "least_direct_gap_eV": 2.93, "band_gap_with_spin_orbit_eV": 2.84, "gap_type_with_spin_orbit": "indirect, but nearly direct", "valence_top_with_spin_orbit_at": "zone-boundary point k = (0, 1, 0)", "least_direct_gap_with_spin_orbit_eV": 2.85}, "structure": {"cell": {"a": 5.789, "b": 8.85, "c": 4.103}, "sites": [["Ag", "4i", 0, 0.2001, 0], ["Sr", "2c", 0.5, 0, 0.5], ["F", "4f", 0.25, 0.25, 0.5], ["F", "4g", 0.2706, 0, 0]], "relaxed_in": "r²SCAN", "starting_structure": "a calculated one from the Alexandria database"}, "ground_state": {"method": "r²SCAN", "program": "dft", "energy_above_hull_meV_per_atom": 80, "band_gap_eV": 1.57, "magnetic_order": "none"}, "notes_on_the_results": {"notes": ["The valence bands are as high at the zone-boundary point k = (0, 1, 0), to within 0.01 eV."]}, "run_times": {"this_property": ["HSE06 single point with band energies (7 atoms, 90 k-points, bands at 6 k-points): 12 s on 16 vCPUs (AMD EPYC).", "r²SCAN+SOC single point with band energies (7 atoms, 75 k-points, with a search for the band edges over many further k-points): 8 s on 16 vCPUs (AMD EPYC).", "HSE06+SOC single point with band energies (7 atoms, 90 k-points, bands at 1 k-point): 32 s on 16 vCPUs (AMD EPYC).", "Together these used 14 vCPU-minutes."]}}